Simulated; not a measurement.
{"formula": "Ta3C", "space_group": "Pmmn", "property": "Bader charges", "method": {"name": "r²SCAN, with Bader's analysis of the density", "program": "our DFT code", "known_error": "In our tests on over 100 crystals, our DFT code's and VASP's mean charges of an element differed by 0.01 e in the median, and by about 0.3 e at most, in perchlorates, where our DFT code's match a calculation with all the electrons."}, "notes": ["A Bader charge is not an oxidation state: in a salt it's usually smaller, and in an alloy it also counts how the atoms share the space.", "Our own script averages the atoms' charges, and gives any maximum of the density on a bond between two like atoms of a non-metal or metalloid to those atoms.", "Electrons between the atoms, as in an electride, count as an atom's unless the density has a maximum there.", "The values leave out spin–orbit coupling."], "structure": {"origin_choice": 2, "cell": {"a": 4.627, "b": 8.641, "c": 3.019}, "sites": [["Ta", "2a", 0.25, 0.25, 0.0619], ["Ta", "4e", 0.25, 0.5776, 0.3841], ["C", "2b", 0.25, 0.75, 0.8815]], "relaxed_in": "r²SCAN", "starting_structure": "a calculated one from the Open Quantum Materials Database"}, "values": {"mean_charges_e": {"Ta": 0.68, "C": -2.04}, "mean_basin_volumes_Å3": {"Ta": 16.4, "C": 11.1}}, "ground_state": {"method": "r²SCAN", "program": "our DFT code", "energy_above_hull_meV_per_atom": 104, "magnetic_order": "none"}, "run_times": {"this_property": ["Our DFT code, r²SCAN single point with Bader charges (8 atoms, 720 k-points): 71 s on 4 vCPUs (AMD EPYC)."]}}